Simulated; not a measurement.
{"formula": "Ba2ZnO3", "space_group": "C2/c", "property": "lattice thermal conductivity", "of": {"temperature_K": 600}, "method": {"name": "the phonons' Boltzmann equation with three-phonon, four-phonon and isotope scattering, and wave-like tunnelling between branches, on forces from r²SCAN", "program": "The DFT code, phono3py 4.13 and FourPhonon 1.3, with our own scripts for the force constants", "known_error": "In our tests near 300 K, some in PBEsol, crystals that were too anharmonic for this method or had imaginary modes came out at 0.3 to 4 times the measured value."}, "notes": ["Wavevectors q are in the reciprocal axes of the conventional cell.", "The remaining notes are on the crystal's structure and ground state.", "The gap in r²SCAN is typically 20 to 30% too narrow, by our tests."], "caution": "Some of these results are doubtful; see the notes after them.", "structure": {"cell": {"a": 5.849, "b": 11.374, "c": 12.585, "beta": 93.29}, "sites": [["Ba", "8f", 0.2336, 0.2051, 0.3474], ["Ba", "8f", 0.2409, 0.1037, 0.925], ["Zn", "8f", 0.2294, 0.4983, 0.8362], ["O", "4e", 0, 0.003, 0.25], ["O", "4e", 0, 0.4063, 0.25], ["O", "8f", 0.1818, 0.3297, 0.8669], ["O", "8f", 0.2271, 0.0985, 0.5352]], "relaxed_in": "r²SCAN", "starting_structure": "a measured one from the Crystallography Open Database"}, "values": {"conductivity_W_per_m_K": null}, "ground_state": {"method": "r²SCAN", "program": "dft", "energy_above_hull_meV_per_atom": 0, "magnetic_order": "none"}, "notes_on_the_results": {"notes": ["The conductivity isn't settled, since in displacements as large as thermal motion's at 600 K the cubic forces are 30.7% of the harmonic ones, and we trust force constants of the lattice at rest only up to 30%. The fitted force constants give no imaginary phonon.", "Its phonons' widths are on average 9.4% of their frequencies, where we trust this perturbation theory only up to 8%. The solution itself came to 1.19 W/(m K), as a mean over directions. That and the figures below may be far off, and count as no values. In our tests, crystals that were too anharmonic mostly came out at 0.4 to 0.9 times their measured conductivities, but CuI at 4 times. The force constants were fitted to the forces in 70 randomly displaced supercells, with Born charges found by perturbation theory with r²SCAN.", "By direction, the solution came to 1.10 W/(m K) along a, 1.14 along b and 1.33 along c.", "The heat capacity is 2.30 MJ/(m³ K). In displacements as large as classical thermal motion's, the cubic forces are 31% of the harmonic ones. The strongest bonds set that figure, which says little of a loosely held atom. Over all the modes, most of which carry little heat, the phonons' widths are on average 9.4% of their frequencies. Four-phonon collisions make 15% of the scattering of those that carry the heat.", "Half of the heat is carried by phonons below 38 cm⁻¹, and nine tenths below 138, in a spectrum that reaches 611 and whose widest gap runs from 530 to 600. Half is carried by free paths of over 14 nm, in modes that hold 0.45% of the heat capacity. Half is carried by phonons that are faster than 2.4 km/s, and half by those that live longer than 4.2 ps. These medians follow whichever modes still carry the heat, so more scattering can raise them.", "By frequency, in steps of 50 cm⁻¹ from zero, the shares of the heat are 61, 24, 5, 2, 2 and 1%, with 5% above 300. By branch, counted from the lowest at each wavevector, the first 6 carry 20, 26, 16, 5, 12 and 1%, and the other 66 together 20%.", "These are the 8 modes with the largest shares of the heat on this mesh of 270 wavevectors, each with its number of equivalent wavevectors, its frequency, speed and lifetime, and their joint share: branch 3 at q = (0, 1/5, 0), ×2, 29 cm⁻¹, 4.8 km/s, 14 ps, 4.9%; branch 3 at q = (1/9, 0, 0), ×2, 26 cm⁻¹, 4.1 km/s, 14 ps, 3.9%; branch 2 at q = (1/9, 0, 0), ×2, 17 cm⁻¹, 2.8 km/s, 26 ps, 3.3%; branch 5 at q = (0, 1/5, 1/3), ×4, 51 cm⁻¹, 4.6 km/s, 3.7 ps, 3.0%; branch 3 at q = (1/9, 1/5, 0), ×4, 36 cm⁻¹, 4.0 km/s, 5.7 ps, 2.7%; branch 2 at q = (0, 1/5, 1/3), ×4, 28 cm⁻¹, 2.6 km/s, 9.3 ps, 2.4%; branch 1 at q = (1/9, 1/5, 0), ×4, 21 cm⁻¹, 2.4 km/s, 14 ps, 2.3%; branch 2 at q = (1/9, 1/5, 0), ×4, 23 cm⁻¹, 2.6 km/s, 11 ps, 2.2%. The modes nearest Γ also stand for the longer waves that the mesh misses, so their shares, and those of the lowest frequencies, depend on the mesh. The four-phonon rates are sampled at random, so the lifetime and share of a mode that is scattered mostly that way can be far off.", "It would be 11% higher without four-phonon scattering, the same with one isotope of each element, and the same by relaxation times, which treat every collision as resisting the flow. Tunnelling between modes gives 41% of it, or 0.49 W/(m K), which is left out of the shares of the heat above. Tunnelling isn't calculated again for any figure in grains, with one isotope or without four-phonon scattering. Our own correction for the longest sound waves, which phono3py's mesh samples poorly, gives 10% of the conductivity. In grains of 100 nm, whose walls scatter every phonon, it is 1.07 W/(m K), or 90% as much.", "At 600 K its phonons are strongly damped. Heat then also shifts their frequencies, which is left out, and can change the value by a third or more.", "A separate calculation of its harmonic spectrum, by frozen waves, found no imaginary mode at its own wavevectors."]}, "run_times": {"this_property": ["Drawing of randomly displaced supercells: 2 s on 4 vCPUs (AMD EPYC).", "r²SCAN single point, 72 runs: from 7 s (72 atoms, 3 k-points) to 40 s (120 atoms, 6 k-points) on 16 vCPUs (AMD EPYC), summing to 17 min.", "r²SCAN single point, 2 runs (72 atoms, 2 k-points): 16 s each on 4 vCPUs (AMD EPYC).", "r²SCAN DFPT permittivity and Born charges with their ground state (24 atoms, 24 k-points, 24-point k-mesh for the density and further k-points of its own for the field's response): 25 s on 16 vCPUs (AMD EPYC).", "phono3py and FourPhonon, phonon Boltzmann transport with three-phonon scattering and randomly sampled four-phonon processes, after a fit of force constants to given forces (24 atoms, 270 three-phonon q-points): 7.1 min on 16 vCPUs (AMD EPYC).", "Together these used 6.5 vCPU-hours."]}}